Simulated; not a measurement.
{"formula": "CsV2Br8", "space_group": "P-1", "property": "plasma frequency and Fermi velocity", "method": {"name": "r²SCAN+U+rVV10 (U = 1 eV on V)", "program": "The DFT code and BoltzTraP2 26.3.1", "known_error": "In our tests on 28 metals, its plasma frequencies missed the measured ones by 13% in the median and were mostly too high, most of all in the magnets Fe and FeSn, at 1.7 and 2.6 times the measured."}, "notes": ["BoltzTraP2 interpolated the bands from 842 irreducible k-points. The sums over the Fermi surface are at 300 K, without spin–orbit coupling. The plasma frequency is Drude's, unscreened. All electrons are taken to have one mean free path λ, which isn't calculated. Correlations that make electrons heavier are left out.", "These figures depend on the U, and this method can leave a real Mott insulator metallic.", "These are the figures of the magnetic order that is given, and can change much with that order.", "The remaining notes are on the crystal's structure and ground state.", "r²SCAN+U+rVV10 can choose the wrong magnetic order, or give one to a crystal that really has none.", "With a U, an order of the d orbitals can distort a crystal far more than it really does."], "caution": "The crystal's structure or ground state is in some doubt; see the notes after the results.", "structure": {"cell": {"a": 6.701, "b": 6.754, "c": 8.643, "alpha": 75.17, "beta": 82.76, "gamma": 80.25}, "sites": [["Cs", "1a", 0, 0, 0], ["V", "2i", 0.2296, 0.3542, 0.3092], ["Br", "2i", 0.1004, 0.5708, 0.774], ["Br", "2i", 0.2267, 0.1106, 0.5532], ["Br", "2i", 0.3285, 0.6634, 0.3207], ["Br", "2i", 0.4388, 0.2169, 0.1107]], "relaxed_in": "r²SCAN+U+rVV10 (U = 1 eV on V)", "starting_structure": "a calculated one from the Alexandria database"}, "values": {"plasma_frequency_eV": 0.4, "rms_fermi_velocity_1e5_m_per_s": 0.78, "resistivity_times_mean_free_path_1e-16_ohm_m2": 256, "lowest_plasma_frequency_eV": 0.27, "highest_plasma_frequency_eV": 0.53, "resistivity_times_mean_free_path_along_best_axis_1e-16_ohm_m2": 154, "resistivity_times_mean_free_path_along_worst_axis_1e-16_ohm_m2": 513, "spin_polarisation_of_current_percent": 100}, "ground_state": {"method": "r²SCAN+U+rVV10", "program": "dft", "energy_above_hull_meV_per_atom": 86, "magnetic_order": "ferromagnetic", "kind_of_order_is_decided_in_this_method": false}, "notes_on_the_results": {"notes": ["The plasma frequency is 0.53 eV at 17° from [1−1−1], 0.35 at 14° from [01−1] and 0.27 at 8° from [110], with a root mean square of 0.40.", "The resistivity times λ is 154 × 10⁻¹⁶ Ω m² at 17° from [1−1−1], 302 at 16° from [01−1] and 513 at 6° from [110], with a harmonic mean of 256.", "The mean plasma frequency is 0.40 eV for the majority spin and 0.00 eV for the minority spin, which add in squares. In these sums the two spins have 0.33 and 0.00 states per eV and atom. With one relaxation time, the current's spin polarisation is 100%, in favour of the majority spin.", "The remaining notes are on the crystal's structure and ground state.", "The crystal's relaxation moved far from the starting structure.", "The crystal's relaxation began in space group C2/m with 11 atoms in the primitive cell, and didn't keep that symmetry.", "The magnetic order is undecided, since the lowest states are too close to rank with confidence.", "The ground state's Fermi level lies about 0.2 eV below a gap of about 1.3 eV, with 1 hole between them for every 11 atoms.", "The crystal comes out as a metal with its U, which suits insulators: a U favours moments, and an order of charges or orbitals that would open a gap can be missed."]}, "run_times": {"this_property": ["r²SCAN+U+rVV10 single point with band energies, 6 runs (11 atoms, 288 k-points, spin-polarised): from 76 s (bands at 320 k-points) to 2.1 min (bands at 421 k-points) on 16 vCPUs (Intel Xeon), summing to 9.8 min.", "BoltzTraP2, band interpolation and Boltzmann transport, 3 runs (11 atoms, 4 bands): from 3 s (114 irreducible k-points) to 4 s (842 irreducible k-points) on 4 vCPUs (AMD EPYC), summing to 10 s.", "Together these used 2.6 vCPU-hours."]}}